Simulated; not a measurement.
{"formula": "SnGe4O9", "space_group": "C2", "property": "surface energy and band edges", "of": {"face": "(2 0 -1)", "terminations": ["O, with O at 0.10 Å, Ge at 0.45 Å, O at 0.80 Å and GeO at 1.78 Å beneath it as cut", "O, with GeO at 1.78 Å beneath it as cut"]}, "method": {"name": "r²SCAN on a slab", "program": "dft"}, "notes": ["The cut isn't flat, but goes round some atoms.", "The cut breaks 7.6 Ge–O (1.79 to 1.96 Å) and 3.8 Sn–O (2.25 Å) bonds per nm², besides 1.9 Sn–O (2.77 Å) contacts, for the two new faces together.", "The slab's two sides differ, so its energy and stress are their means, and any pair of numbers is in the order of the terminations.", "The slab is bare and stoichiometric. A learned potential (PET-OMat) chose its cut.", "The values leave out spin–orbit coupling.", "The remaining notes are on the crystal's structure and ground state.", "The gap in r²SCAN is typically 20 to 30% too narrow, by our tests."], "caution": "Some of these results are doubtful; see the notes after them.", "structure": {"cell": {"a": 7.385, "b": 11.504, "c": 4.645, "beta": 114.76}, "sites": [["Sn", "2a", 0, 0, 0], ["Ge", "2a", 0, 0.708, 0], ["Ge", "2b", 0, 0.5318, 0.5], ["Ge", "4c", 0.2198, 0.3108, 0.3185], ["O", "2a", 0, 0.2709, 0], ["O", "4c", 0.1059, 0.8385, 0.8445], ["O", "4c", 0.1307, 0.5981, 0.8642], ["O", "4c", 0.1983, 0.4434, 0.4966], ["O", "4c", 0.22, 0.7045, 0.3933]], "relaxed_in": "r²SCAN", "starting_structure": "a calculated one from the Open Quantum Materials Database", "slab": {"atoms": 84, "thickness_A": 20.5, "surface_cell": {"a": 7.34, "b": 7.34, "gamma": 103.1}}}, "values": {"mean_surface_energy_J_per_m2": null, "ionisation_energy_eV": null, "electron_affinity_eV": null}, "ground_state": {"method": "r²SCAN", "program": "dft", "energy_above_hull_meV_per_atom": 73, "magnetic_order": "none"}, "notes_on_the_results": {"notes": ["As cut, the slab has an electric field inside, from a polar cut or from charge that passes between its sides, and it wasn't relaxed. Another termination of this face needn't have one. Such a field tilts a slab's levels, and makes its energy depend on its thickness. So its figures are unreliable, and none is given as a value."], "on_the_method": {"known_error": "None applies, since it gives no value."}}, "run_times": {"this_property": ["The learned potential PET-OMat, first guess at the structure, which DFT may not use (14 atoms): 10 s on 4 vCPUs (AMD EPYC).", "The learned potential PET-OMat, screening and relaxations of candidate slabs, 5 runs (at most 128 atoms): from 1.8 min (1 face) to 9.0 min (12 faces) on 16 vCPUs, summing to 26 min.", "r²SCAN relaxation in a fixed cell, 2 runs (8 k-points, cell with vacuum): 58 s (56 atoms, 8 steps) and 96 s (84 atoms, 9 steps) on 16 vCPUs (Intel Xeon).", "r²SCAN single point, 19 runs: from 10 s (28 atoms, 48 k-points) to 19 min (168 atoms, 32 k-points, cell with vacuum) on 16 vCPUs, summing to 43 min.", "r²SCAN single point, 5 runs: from 18 s (14 atoms, 72 k-points) to 85 s (28 atoms, 45 k-points) on 4 vCPUs (Intel Xeon), summing to 3.3 min.", "r²SCAN single point with band energies (84 atoms, 10 k-points, bands at 18 k-points, cell with vacuum): 2.1 min on 16 vCPUs (Intel Xeon).", "r²SCAN single point with band energies, 2 runs (14 atoms, bands at 1 k-point): 14 s (36 k-points) and 16 s (45 k-points) on 4 vCPUs (Intel Xeon).", "HSE06 single point with band energies (14 atoms, 36 k-points, bands at 4 k-points): 20 s on 16 vCPUs (AMD EPYC).", "HSE06 single point (56 atoms, 6 k-points, cell with vacuum): 2.3 min on 16 vCPUs (Intel Xeon).", "Together these used 21 vCPU-hours.", "These runs were for 6 cuts of its faces together."]}}